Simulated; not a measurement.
{"series": "Loss of SH from Mg(SH)Z as a radical, in the gas", "what_changes": "the ligand Z, which stays", "about": "These values are gathered from the members' own records, and the series may have further members that aren't given here. A pair of members is compared in the methods that have both. The methods disagree on it if two put it in opposite orders, each by more than any stated margin, and it's otherwise too close to tell if one is within that margin. Signs are counted likewise. A percentage is null where the mean size is within the margin. Agreement between methods doesn't show that they're right.", "quantities": [{"quantity": "the reaction's enthalpy at 298 K, in kJ/mol", "methods_and_checks": ["Single points, in Gaussian bases, on PBE0-D3(BJ) structures, with shared vibrational and spin–orbit terms. CCSD(T) is in a triple-zeta basis, with MP2's correction to quadruple zeta. A member may never have been made. The check that follows covers only the members that are marked as within it. On 36 measured main-group bond enthalpies (nearly all to H, halogens or alkyls, and none of them to Ga or In), ωB97M-V is off by a mean of 10 kJ/mol (3.1%), and passes the marks that were set beforehand."], "members": [{"member": "MgCp(SH) (Z = Cp)", "ωB97M-V": 365.4, "PBE0-D3(BJ)": 346.6, "r²SCAN-D4": 346.0, "ωB97M(2)": 346.3, "CCSD(T)": 353.3}, {"member": "MgCl(SH) (Z = Cl)", "ωB97M-V": 351.9, "PBE0-D3(BJ)": 334.3, "r²SCAN-D4": 334.8, "ωB97M(2)": 334.0, "CCSD(T)": 343.0}, {"member": "Mg(SH)2 (Z = SH, sulfanyl)", "ωB97M-V": 353.2, "PBE0-D3(BJ)": 335.7, "r²SCAN-D4": 336.7, "ωB97M(2)": 338.7, "CCSD(T)": 345.4}], "agreement": {"margin": 4.0, "all methods": {"on_each_member's_sign": {"agree": 3, "disagree": 0}, "on_each_pair's_order": {"agree": 2, "disagree": 0, "too_close_to_tell": 1}}, "PBE0-D3(BJ) against ωB97M-V": {"on_each_member's_sign": {"agree": 3, "disagree": 0}, "on_each_pair's_order": {"agree": 2, "disagree": 0, "too_close_to_tell": 1}, "mean_difference": -18.0, "mean_absolute_difference_as_percent_of_the_mean_size": 5.0, "mean_absolute_difference_in_changes_between_members_as_percent_of_their_mean_size": 9.6}, "r²SCAN-D4 against ωB97M-V": {"on_each_member's_sign": {"agree": 3, "disagree": 0}, "on_each_pair's_order": {"agree": 2, "disagree": 0, "too_close_to_tell": 1}, "mean_difference": -17.7, "mean_absolute_difference_as_percent_of_the_mean_size": 5.0, "mean_absolute_difference_in_changes_between_members_as_percent_of_their_mean_size": 21.5}, "ωB97M(2) against ωB97M-V": {"on_each_member's_sign": {"agree": 3, "disagree": 0}, "on_each_pair's_order": {"agree": 2, "disagree": 0, "too_close_to_tell": 1}, "mean_difference": -17.2, "mean_absolute_difference_as_percent_of_the_mean_size": 4.8, "mean_absolute_difference_in_changes_between_members_as_percent_of_their_mean_size": 34.1}, "CCSD(T) against ωB97M-V": {"on_each_member's_sign": {"agree": 3, "disagree": 0}, "on_each_pair's_order": {"agree": 2, "disagree": 0, "too_close_to_tell": 1}, "mean_difference": -9.6, "mean_absolute_difference_as_percent_of_the_mean_size": 2.7, "mean_absolute_difference_in_changes_between_members_as_percent_of_their_mean_size": 31.9}}}, {"quantity": "the length of the bond that breaks, in Å", "methods_and_checks": ["Relaxed in PBE0-D3(BJ), in the DFT code. On 33 measured gas-phase bond lengths, PBE0-D3(BJ) is off by a mean of 0.009 Å (0.5%), and passes the marks that were set beforehand."], "members": [{"member": "MgCp(SH) (Z = Cp)", "PBE0-D3(BJ)": 2.295}, {"member": "MgCl(SH) (Z = Cl)", "PBE0-D3(BJ)": 2.276}, {"member": "Mg(SH)2 (Z = SH, sulfanyl)", "PBE0-D3(BJ)": 2.284}]}]}